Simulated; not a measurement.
{"formula": "WMoTe2Se2", "space_group": "P3m1", "property": "refractive index and optical absorption", "method": {"name": "r²SCAN+rVV10 by independent particles, moved to HSE06's gap, without excitons, local fields, phonons or spin–orbit coupling", "program": "dft", "known_error": "In our test on PbTe, whose gap spin–orbit coupling nearly closes, this method falsely made it a solar cell of 28% efficiency."}, "notes": ["Local fields would lower the index and the absorption most for light polarised perpendicular to its layers. In our tests on four layered semiconductors, that index less the one within the layers was 0.2 to 0.6 too high, so a large birefringence may be half the real one, and a small one many times too small or of the wrong sign. If p, d or f levels of W and Te form a band edge, spin–orbit coupling mixes them, which can brighten a weak or forbidden transition, though not one that parity forbids, and can shrink the spread between polarisations.", "The remaining notes are on the crystal's structure and ground state.", "The ground state's two gaps alone don't show whether spin–orbit coupling has inverted the bands.", "With spin–orbit coupling a gap in r²SCAN+rVV10 is usually too narrow, unless the bands are inverted, so it needn't be nearer the real one than the gap without."], "caution": "Some of these results are doubtful; see the notes after them.", "structure": {"cell": {"a": 3.415, "c": 27.367}, "sites": [["W", "1a", 0, 0, 0], ["W", "1b", "1/3", "2/3", 0.2503], ["Mo", "1a", 0, 0, 0.4864], ["Mo", "1b", "1/3", "2/3", 0.7358], ["Te", "1a", 0, 0, 0.6685], ["Te", "1a", 0, 0, 0.8032], ["Te", "1b", "1/3", "2/3", 0.0676], ["Te", "1b", "1/3", "2/3", 0.9324], ["Se", "1a", 0, 0, 0.1909], ["Se", "1a", 0, 0, 0.3097], ["Se", "1b", "1/3", "2/3", 0.4272], ["Se", "1b", "1/3", "2/3", 0.5457]], "relaxed_in": "r²SCAN+rVV10", "starting_structure": "a calculated one from the Alexandria database"}, "values": {"refractive_index_at_long_wavelengths": 3.78, "electronic_permittivity": 14.3, "refractive_index_at_589_nm": 4.56, "refractive_index_at_589_nm_by_polarisation": {"across c": 4.93, "along c": 3.79}, "birefringence_at_long_wavelengths": 0.787, "birefringence_at_589_nm": 1.135, "abbe_number": null, "onset_of_direct_absorption_at_1_per_μm_eV": 1.49, "onset_above_band_gap_eV": 0.85, "onset_of_direct_absorption_at_10_per_μm_eV": 1.64, "direct_absorption_at_589_nm_per_μm": 24, "efficiency_of_an_ideal_solar_cell_0.5_μm_thick_by_direct_absorption_percent": 10.1}, "ground_state": {"method": "r²SCAN+rVV10", "program": "dft", "energy_above_hull_meV_per_atom": 53, "magnetic_order": "none"}, "notes_on_the_results": {"notes": ["Spin–orbit coupling takes much of HSE06's gap, so this spectrum, which lacks it, may be far from the real one.", "Every transition is moved up by 0.23 eV, which makes the least direct gap 0.63 eV, as in HSE06. That is also its band gap.", "The transition across r²SCAN+rVV10's least direct gap, at K, is forbidden or nearly so: its Kane energy 2|p|²/m is under 0.01 eV. The first transition at that point whose mean Kane energy is 1 eV or more lies 0.90 eV higher.", "Direct absorption that is under 1 per μm, but can still matter in a thick piece, begins at the least direct gap of 0.63 eV.", "Some polarisation reaches 1 per μm at 1.48 eV, and at 1.63 eV all of them do, a spread of 0.15 eV. By axis, it is first reached at 1.48 eV across c and 1.63 eV along c.", "Up to 8 eV, the mean ε₂, smoothed by 0.1 eV, has peaks of 15 at 2.8 eV and 16 at 4.4 eV.", "Light of 589 nm lies above the direct gap, so the index there is the real part of a complex one, which we haven't tested and which can change fast with the wavelength. The mean index doesn't rise from 656 nm to 486, where it is 4.74 and 4.54, so it has no Abbe number.", "Sunlight (AM1.5G) offers 61.2 mA/cm² above the band gap of 0.63 eV, of which a film 500 nm thick on a mirror, with no reflection at its front, absorbs 31.9. With only the radiative loss of a perfect absorber with that gap, a film's efficiency would be 10.1%.", "Spin–orbit coupling, which is left out, narrows the least direct gap by 0.30 eV, and may move the onsets by as much. A solar cell's efficiency could be far from this one.", "Spin–orbit coupling may invert these bands, which would make this spectrum's edge false.", "The onsets share the error of HSE06's gap. In our tests on 27 semiconductors to which it gave under 1 eV, HSE06 missed the measured gap by 0.2 eV on average.", "The remaining notes are on the crystal's structure and ground state.", "Another structure of this formula, one from the Materials Project in space group P-3m1, lies 19 meV per atom below the crystal.", "In r²SCAN+rVV10, a gap as narrow as this crystal's is often half the real one, or less."]}, "run_times": {"this_property": ["HSE06 single point with band energies (12 atoms, 64 k-points, bands at 5 k-points): 2.4 min on 16 vCPUs (Intel Xeon).", "HSE06 single point (12 atoms, 64 k-points): 37 s on 16 vCPUs (Intel Xeon).", "r²SCAN+rVV10 single point with independent-particle optics (12 atoms, 144 k-points, 164 bands, k·p interpolation between the k-points): 1.9 min on 4 vCPUs (Intel Xeon).", "r²SCAN+rVV10 single point with independent-particle optics (12 atoms, 144 k-points, 1 k-point for the optics, 36 empty bands): 93 s on 4 vCPUs (Intel Xeon).", "Together these used 62 vCPU-minutes."]}}